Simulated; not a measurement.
{"molecule": "TiCl3(dmae)", "what": "How trichloro(2-dimethylaminoethoxo)titanium ionises, takes up an electron and breaks into ions, in the gas", "formula": "C4H10Cl3NOTi", "ligands": {"dmae": "2-dimethylaminoethoxo"}, "about": "Each species is calculated as one molecule in vacuum, in its lowest form found. Molecules are chosen to fill series, and some have never been made.", "series": ["The ions of MCl3(dmae), in the gas", "The ions of TiCl3X, in the gas", "Ions by the loss of Cl from MCl3(dmae), in the gas", "Ions by the loss of Cl from TiCl3X, in the gas", "Ions by the loss of dmae from MCl3(dmae), in the gas", "Ions by the loss of X from TiCl3X, in the gas"], "method": {"program": "PySCF 2.15.1, with density fitting. Our own code converges most of its orbitals, by direct minimisation, moves the atoms, and does some of its sums in a faster order.", "structures": "Relaxed in ωB97X-D3(BJ) and def2-TZVP (def2-SVP on C and H past 12 atoms), with core potentials beyond Kr, and with diffuse s and p functions for an anion. Differences of its forces gave the harmonic vibrations. Hirshfeld's charges and spins rest on spherical, spin-restricted Hartree–Fock atoms in their ground configurations, with fractional fillings.", "search": "A neutral's shapes, conformers and spins were searched with the learned potential OrbMol-v2, and then with DFT. Each ion was relaxed in its likely spins, first in def2-SVP, from the neutral's structure, from forms that the potential proposed and, with up to 8 atoms, from stretched and bent ones. It's the lowest form that any start reached, even if its bonds changed. Other isomers weren't searched for, and may lie lower. dmae⁺ was also given a start with a hydrogen moved on to its N. For dmae⁺, a low form with other bonds that the search had passed over was then tried in ωB97M-V. Whatever its spin, such a further form is given only if, with the shared terms, it's over 0.05 eV below the first in ωB97M-V, and below it in another functional too.", "energies": "Differences of single points on those structures, with all electrons and scalar relativity (X2C), in x2c-TZVPPall with diffuse s, p and d functions (on H, x2c-TZVPall with a diffuse s). Each electronic state is the lowest found in ωB97X-D3(BJ), and the other methods start from it. Open shells are unrestricted, and so is a singlet where that was found to lower it. The main method is ωB97M-V, whose VV10 term is added after convergence, and B2GP-PLYP is a double hybrid. Each species has the spin that is lowest in ωB97M-V, unless all three other functionals put another lower. PBE0, and r²SCAN more so, tend to spread a hole or an extra electron too widely, which makes such ions too stable. An anion counts only if it holds its electron, in ωB97M-V and at its own structure, since the energy of one that doesn't depends on the basis.", "shared_terms": "Every method's value includes the same spin–orbit shift, from two-component X2C with Boettger's screening, in a split-valence basis, with 30% exact and 70% non-collinear Slater exchange, whose spin part is scaled where a transition metal's spin would otherwise change. In tests that scaling itself lowered a state by up to 0.14 eV (2% of an ionisation energy), and which states had it isn't recorded. The shift can also miss much of a degenerate level's lowering, which matters most in small radicals of heavy metals. Adiabatic values and thresholds are for 0 K, with the same unscaled zero-point energies. Vertical ones have none. An affinity is positive where the anion lies below the neutral.", "neutrals_whose_search_was_refined_in_PBE0-D3(BJ)_in_dft": ["TiCl3(dmae)", "TiCl3", "dmae"]}, "checks_against_measurements": ["On 24 measured vertical ionisation energies of transition metals' compounds (d⁰ and d¹⁰ halides and oxides, metallocenes and two carbonyls), ωB97M-V is off by a mean of 0.22 eV (2.3%), which passes the limit of 5% that was set beforehand, as do its trends. It had no case like this one, so this counts as unchecked.", "On 23 measured adiabatic ionisation energies of transition metals' compounds (small oxides, carbonyls, Cp compounds and three monofluorides), ωB97M-V is off by a mean of 0.22 eV (2.9%), which passes the limit of 5% that was set beforehand, as do its trends. It had no case like this one, so this counts as unchecked.", "On 36 measured adiabatic electron affinities of transition metals' compounds (mostly oxides and carbonyls, with only two halides), ωB97M-V is off by a mean of 0.20 eV (9.8%), which passes the limit of 12% that was set beforehand, as do its trends. It had no case like this one, so this counts as unchecked.", "On 14 measured vertical detachment energies (two thirds of them of metal halides' closed-shell anions), ωB97M-V is off by a mean of 0.13 eV (2.7%), but that is too few to judge. It gave no value for 1 more. Its mean signed error is -2.0%, and its largest is 0.22 eV. Its differences between related molecules are 17% off, and 5 of the 5 that are clearly not zero have the right sign. The other methods' mean errors are PBE0-D3(BJ) 11.1% on 14, r²SCAN-D4 15.0% on 14, B2GP-PLYP-D3(BJ) 5.4% on 14, CCSD(T) 1.2% on 14.", "On 16 measured thresholds of dissociative ionisation (of halomethanes, three hydrides and three carbonyls), ωB97M-V is off by a mean of 0.25 eV (2.1%), which passes the limit of 3% that was set beforehand, as do its trends. It had no case like this one, so this counts as unchecked.", "Vertical affinities and the other thresholds have no check of their own."], "check_of_the_search": "120 of these molecules, of up to 25 atoms, were drawn at random and calculated again from other starts, with twice the search. Of 63 main-group ones, 59 kept their ionisation energies and adiabatic affinity within 0.05 eV (about 0.5% of an ionisation energy), and in 1 a value changed by over 0.2 eV or only one search found the ion. Of 57 with a transition metal, 54 kept their ionisation energies and adiabatic affinity within 0.05 eV (about 0.5% of an ionisation energy), and in none a value changed by over 0.2 eV or only one search found the ion.", "check_in_a_second_code": "Psi4 1.11 repeated ωB97M-V's single points for 56 small molecules drawn at random, from its own first guess and with no search for the electronic state. Of 99 adiabatic ionisation energies and affinities, 88 agree within 0.02 eV (about 0.2% of an ionisation energy, or 1% of an affinity), and 9 differ by over 0.1 eV. In 8 of those Psi4's total energies are the higher, as they would be if it stopped in a higher state. The median difference is 0.3 meV. ", "doubts": ["For 53 smaller compounds of Ti(IV), ωB97M-V's adiabatic affinities were a median 0.24 eV (14%) above CCSD(T)'s, its covalent bond energies 0.31 eV (8%) below, and its thresholds of attachment 0.37 eV (15%) below. The double hybrid's medians were within about 0.1 eV.", "Some of these results are doubtful; see the notes after them."], "ionisation": {"vertical_ionisation_energy": {"eV": {"ωB97M-V": 10.18, "PBE0-D3(BJ)": 9.78, "r²SCAN-D4": 9.48, "B2GP-PLYP-D3(BJ)": 10.12}, "agreement": "They agree on its sign, and span 0.70 eV (7% of ωB97M-V's).", "of_which_eV": {"spin–orbit": -0.01}}, "adiabatic_ionisation_energy": {"the_ion_is": "rearranged", "eV": {"ωB97M-V": 8.21, "PBE0-D3(BJ)": 7.99, "r²SCAN-D4": 7.91, "B2GP-PLYP-D3(BJ)": 8.24}, "agreement": "They agree on its sign, and span 0.33 eV (4% of ωB97M-V's).", "of_which_eV": {"zero-point": -0.1, "spin–orbit": 0.0}}, "the_ion's_relaxation_from_the_neutral's_structure_in_ωB97M-V_eV": -1.88, "the_orbital_that_is_emptied_in_ωB97M-V": {"percent_on": {"N 2p": 43, "Cl 3p": 30, "H 1s": 12, "C 2p": 6}, "rms_radius_Å": 2.3, "without_that_electron_it_is_a": "doublet"}, "notes": ["TiCl3(dmae)⁺ has 1 stretched or broken Ti–N bond (3.91 Å).", "A spectrum is unlikely to show the adiabatic value, since that form is so unlike the neutral, and a barrier may lie between them."]}, "attachment": {"vertical_electron_affinity": {"eV": {"ωB97M-V": 1.74, "PBE0-D3(BJ)": 1.5, "r²SCAN-D4": 1.13, "B2GP-PLYP-D3(BJ)": 1.33}, "agreement": "They agree on its sign, and span 0.61 eV (35% of ωB97M-V's).", "of_which_eV": {"spin–orbit": 0.0}}, "adiabatic_electron_affinity": {"eV": {"ωB97M-V": 2.36, "PBE0-D3(BJ)": 2.08, "r²SCAN-D4": 1.71, "B2GP-PLYP-D3(BJ)": 1.91}, "agreement": "They agree on its sign, and span 0.65 eV (28% of ωB97M-V's).", "of_which_eV": {"zero-point": 0.06, "spin–orbit": 0.0}}, "anion's_vertical_detachment_energy": {"eV": {"ωB97M-V": 2.83, "PBE0-D3(BJ)": 2.51, "r²SCAN-D4": 2.05, "B2GP-PLYP-D3(BJ)": 2.32}, "agreement": "They agree on its sign, and span 0.78 eV (28% of ωB97M-V's).", "of_which_eV": {"spin–orbit": 0.0}}, "the_ion's_relaxation_from_the_neutral's_structure_in_ωB97M-V_eV": -0.56, "the_extra_electron's_orbital_in_the_relaxed_anion_in_ωB97M-V": {"percent_on": {"Ti 3d": 78, "Cl 3p": 14, "beyond the free atoms' filled and partly filled shells": 7}, "rms_radius_Å": 1.3, "without_that_electron_it_is_a": "singlet"}}, "breaking": {"a_threshold_is": "The least energy that an electron has to bring, for two parts at rest in their lowest forms. An ion can appear later than that, since no barrier or rate of breaking is calculated, and attachment happens only at the molecule's resonances, which aren't calculated either. A negative threshold means that the step gives out energy. To break a bond into neutrals or an ion pair, an electron usually has to excite the molecule first, which can take several eV more than the energy given. Only the breaks that are listed were calculated, and another, such as one within a ligand or the loss of H2 or HX, may need less.", "breaks": [{"parts": [{"species": "TiCl2(dmae)", "name": "dichloro(2-dimethylaminoethoxo)titanium", "spins": {"TiCl2(dmae)": "doublet", "TiCl2(dmae)⁺": "singlet", "TiCl2(dmae)⁻": "triplet"}, "in_ωB97M-V_eV": {"adiabatic ionisation energy": 6.91, "adiabatic electron affinity": 0.86}}, {"species": "Cl", "name": "chlorine atom", "spins": {"Cl": "doublet", "Cl⁺": "triplet", "Cl⁻": "singlet"}, "in_ωB97M-V_eV": {"adiabatic ionisation energy": 12.99, "adiabatic electron affinity": 3.59}}], "thresholds": [{"bond dissociation energy at 0 K": "TiCl3(dmae) → TiCl2(dmae) + Cl", "eV": {"ωB97M-V": 3.29, "PBE0-D3(BJ)": 3.47, "r²SCAN-D4": 3.91, "B2GP-PLYP-D3(BJ)": 3.67}, "agreement": "They agree on its sign, and span 0.62 eV (19% of ωB97M-V's).", "of_which_eV": {"zero-point": -0.07, "spin–orbit": -0.04}}, {"dissociative ionisation": "e⁻ + TiCl3(dmae) → TiCl2(dmae)⁺ + Cl + 2 e⁻", "eV": {"ωB97M-V": 10.2, "PBE0-D3(BJ)": 10.15, "r²SCAN-D4": 10.23, "B2GP-PLYP-D3(BJ)": 10.15}, "agreement": "They agree on its sign, and span 0.08 eV (1% of ωB97M-V's).", "of_which_eV": {"zero-point": -0.04, "spin–orbit": -0.04}, "dissociation_energy_of_TiCl3(dmae)⁺_into_these_in_ωB97M-V_eV": 1.98}, {"dissociative ionisation": "e⁻ + TiCl3(dmae) → TiCl2(dmae) + Cl⁺ + 2 e⁻", "eV": {"ωB97M-V": 16.28, "PBE0-D3(BJ)": 16.44, "r²SCAN-D4": 16.94, "B2GP-PLYP-D3(BJ)": 16.55}, "agreement": "They agree on its sign, and span 0.66 eV (4% of ωB97M-V's).", "of_which_eV": {"zero-point": -0.07, "spin–orbit": -0.01}, "dissociation_energy_of_TiCl3(dmae)⁺_into_these_in_ωB97M-V_eV": 8.06}, {"dissociative attachment": "e⁻ + TiCl3(dmae) → TiCl2(dmae)⁻ + Cl", "eV": {"ωB97M-V": 2.43, "PBE0-D3(BJ)": 2.73, "r²SCAN-D4": 3.27, "B2GP-PLYP-D3(BJ)": 3.0}, "agreement": "They agree on its sign, and span 0.84 eV (35% of ωB97M-V's).", "of_which_eV": {"zero-point": -0.14, "spin–orbit": -0.04}, "dissociation_energy_of_TiCl3(dmae)⁻_into_these_in_ωB97M-V_eV": 4.79}, {"dissociative attachment": "e⁻ + TiCl3(dmae) → TiCl2(dmae) + Cl⁻", "eV": {"ωB97M-V": -0.3, "PBE0-D3(BJ)": -0.05, "r²SCAN-D4": 0.34, "B2GP-PLYP-D3(BJ)": 0.16}, "agreement": "They disagree on its sign, and span 0.64 eV (213% of ωB97M-V's).", "of_which_eV": {"zero-point": -0.07, "spin–orbit": 0.0}, "dissociation_energy_of_TiCl3(dmae)⁻_into_these_in_ωB97M-V_eV": 2.07}, {"ion pair": "e⁻ + TiCl3(dmae) → TiCl2(dmae)⁺ + Cl⁻ + e⁻", "eV": {"ωB97M-V": 6.61, "PBE0-D3(BJ)": 6.63, "r²SCAN-D4": 6.66, "B2GP-PLYP-D3(BJ)": 6.64}, "agreement": "They agree on its sign, and span 0.05 eV (1% of ωB97M-V's).", "of_which_eV": {"zero-point": -0.04, "spin–orbit": 0.0}}]}, {"parts": [{"species": "TiCl3", "name": "titanium trichloride", "spins": {"TiCl3": "doublet", "TiCl3⁺": "singlet", "TiCl3⁻": "triplet"}, "in_ωB97M-V_eV": {"adiabatic ionisation energy": 9.18, "adiabatic electron affinity": 2.18}}, {"species": "dmae", "name": "2-dimethylaminoethoxyl radical", "spins": {"dmae": "doublet", "dmae⁺": "singlet", "dmae⁻": "singlet"}, "in_ωB97M-V_eV": {"adiabatic ionisation energy, to dmae⁺ (rearranged)": 4.69, "adiabatic electron affinity": 1.74}, "notes": ["dmae⁺ has 1 stretched or broken C–H bond (2.31 Å) and 1 new N–H contact at a bonding distance (1.03 Å).", "In the search's def2-SVP, the lowest form with the neutral's bonds is a triplet 3.1 eV higher, which may not be a minimum."]}], "thresholds": [{"bond dissociation energy at 0 K": "TiCl3(dmae) → TiCl3 + dmae", "eV": {"ωB97M-V": 4.23, "PBE0-D3(BJ)": 4.18, "r²SCAN-D4": 4.33, "B2GP-PLYP-D3(BJ)": 4.8}, "agreement": "They agree on its sign, and span 0.62 eV (15% of ωB97M-V's).", "of_which_eV": {"zero-point": -0.19, "spin–orbit": 0.0}}, {"dissociative ionisation": "e⁻ + TiCl3(dmae) → TiCl3⁺ + dmae + 2 e⁻", "eV": {"ωB97M-V": 13.41, "PBE0-D3(BJ)": 13.15, "r²SCAN-D4": 13.0, "B2GP-PLYP-D3(BJ)": 13.55}, "agreement": "They agree on its sign, and span 0.55 eV (4% of ωB97M-V's).", "of_which_eV": {"zero-point": -0.17, "spin–orbit": 0.0}, "dissociation_energy_of_TiCl3(dmae)⁺_into_these_in_ωB97M-V_eV": 5.2}, {"dissociative ionisation": "e⁻ + TiCl3(dmae) → TiCl3 + dmae⁺ (rearranged) + 2 e⁻", "eV": {"ωB97M-V": 8.92, "PBE0-D3(BJ)": 9.07, "r²SCAN-D4": 9.4, "B2GP-PLYP-D3(BJ)": 9.35}, "agreement": "They agree on its sign, and span 0.48 eV (5% of ωB97M-V's).", "of_which_eV": {"zero-point": -0.06, "spin–orbit": 0.0}, "dissociation_energy_of_TiCl3(dmae)⁺_into_these_in_ωB97M-V_eV": 0.71}, {"dissociative attachment": "e⁻ + TiCl3(dmae) → TiCl3⁻ + dmae", "eV": {"ωB97M-V": 2.06, "PBE0-D3(BJ)": 2.14, "r²SCAN-D4": 2.5, "B2GP-PLYP-D3(BJ)": 2.8}, "agreement": "They agree on its sign, and span 0.74 eV (36% of ωB97M-V's).", "of_which_eV": {"zero-point": -0.22, "spin–orbit": 0.0}, "dissociation_energy_of_TiCl3(dmae)⁻_into_these_in_ωB97M-V_eV": 4.42}, {"dissociative attachment": "e⁻ + TiCl3(dmae) → TiCl3 + dmae⁻", "eV": {"ωB97M-V": 2.5, "PBE0-D3(BJ)": 2.61, "r²SCAN-D4": 2.83, "B2GP-PLYP-D3(BJ)": 2.97}, "agreement": "They agree on its sign, and span 0.47 eV (19% of ωB97M-V's).", "of_which_eV": {"zero-point": -0.24, "spin–orbit": 0.0}, "dissociation_energy_of_TiCl3(dmae)⁻_into_these_in_ωB97M-V_eV": 4.86}, {"ion pair": "e⁻ + TiCl3(dmae) → TiCl3⁻ + dmae⁺ (rearranged) + e⁻", "eV": {"ωB97M-V": 6.74, "PBE0-D3(BJ)": 7.04, "r²SCAN-D4": 7.56, "B2GP-PLYP-D3(BJ)": 7.35}, "agreement": "They agree on its sign, and span 0.82 eV (12% of ωB97M-V's).", "of_which_eV": {"zero-point": -0.08, "spin–orbit": 0.0}}]}], "notes": ["In ωB97M-V the lowest dissociative ionisation here is e⁻ + TiCl3(dmae) → TiCl3 + dmae⁺ (rearranged) + 2 e⁻, at 8.92 eV. It's the lowest in the other methods too.", "Of the thresholds given, the lowest whose ion keeps its own bonds is e⁻ + TiCl3(dmae) → TiCl2(dmae)⁺ + Cl + 2 e⁻, at 10.20 eV.", "In ωB97M-V the lowest dissociative attachment here is e⁻ + TiCl3(dmae) → TiCl2(dmae) + Cl⁻, at -0.30 eV. It's the lowest in the other methods too."]}, "structures": [{"species": "TiCl3(dmae)", "spin": "singlet", "in_ωB97X-D3(BJ)": {"parts": [{"part": "Ti", "count": 1, "Hirshfeld_charge_e": 0.43}, {"part": "Cl", "count": 2, "distances_Å": {"Ti–Cl": 2.211}, "Hirshfeld_charge_e": -0.17}, {"part": "Cl", "count": 1, "distances_Å": {"Ti–Cl": 2.234}, "Hirshfeld_charge_e": -0.19}, {"part": "dmae", "count": 1, "distances_Å": {"Ti–O": 1.782, "Ti–N": 2.366}, "Hirshfeld_charge_e": 0.11}], "angles_degrees": {"Cl–Ti–Cl": [97, 100, 115], "Cl–Ti–N": [84, 88, 171], "Cl–Ti–O": [98, 112, 127], "N–Ti–O": [75]}, "zero_point_energy_eV": 4.143, "atoms_Å": "Ti 0.000 0.000 0.000; Cl -1.444 -1.159 -1.207; Cl 0.971 -1.626 1.134; Cl 1.823 0.680 -1.097; O -0.776 0.819 1.379; C -1.800 1.793 1.358; C -2.196 2.017 -0.097; N -0.966 1.961 -0.906; C -0.111 3.129 -0.614; C -1.272 1.939 -2.344; H -2.659 1.434 1.948; H -1.425 2.714 1.834; H -2.728 2.977 -0.234; H -2.852 1.202 -0.434; H 0.744 3.132 -1.299; H -0.686 4.064 -0.740; H 0.280 3.078 0.411; H -1.722 2.897 -2.661; H -0.341 1.773 -2.903; H -1.966 1.119 -2.563"}}, {"species": "TiCl3(dmae)⁺", "spin": "doublet", "⟨S²⟩_in_ωB97M-V": 0.75, "starts_relaxed": {"by the learned potential": 24, "by DFT": 2}, "in_ωB97X-D3(BJ)": {"parts": [{"part": "Ti", "count": 1, "Hirshfeld_charge_e": 0.49, "Hirshfeld_spin": 0.0}, {"part": "Cl", "count": 1, "distances_Å": {"Ti–Cl": 2.149}, "Hirshfeld_charge_e": -0.08, "Hirshfeld_spin": 0.0}, {"part": "Cl", "count": 1, "distances_Å": {"Ti–Cl": 2.188}, "Hirshfeld_charge_e": -0.13, "Hirshfeld_spin": 0.0}, {"part": "Cl", "count": 1, "distances_Å": {"Ti–Cl": 2.169}, "Hirshfeld_charge_e": -0.11, "Hirshfeld_spin": 0.0}, {"part": "dmae", "count": 1, "distances_Å": {"Ti–O": 1.757, "Ti–N": 3.907}, "Hirshfeld_charge_e": 0.82, "Hirshfeld_spin": 0.99}], "angles_degrees": {"Cl–Ti–Cl": [109, 111, 114], "Cl–Ti–N": [69, 95, 148], "Cl–Ti–O": [103, 108, 111], "N–Ti–O": [43]}, "zero_point_energy_eV": 4.045, "atoms_Å": "Ti 0.000 0.000 0.000; Cl 0.564 -0.926 1.856; Cl 1.706 0.987 -0.949; Cl -0.906 -1.374 -1.412; O -1.124 1.324 0.267; C -1.399 2.676 0.478; C -2.042 3.283 -0.785; N -1.127 3.219 -1.907; C -0.012 4.131 -1.998; C -1.297 2.199 -2.914; H -2.119 2.788 1.305; H -0.475 3.217 0.742; H -2.285 4.340 -0.592; H -2.954 2.729 -1.043; H 0.041 4.533 -3.023; H -0.114 4.941 -1.267; H 0.916 3.559 -1.810; H -2.100 2.528 -3.603; H -0.365 2.059 -3.475; H -1.619 1.260 -2.440"}}, {"species": "TiCl3(dmae)⁻", "spin": "doublet", "⟨S²⟩_in_ωB97M-V": 0.75, "starts_relaxed": {"by the learned potential": 24, "by DFT": 2}, "in_ωB97X-D3(BJ)": {"parts": [{"part": "Ti", "count": 1, "Hirshfeld_charge_e": 0.3, "Hirshfeld_spin": 0.9}, {"part": "Cl", "count": 2, "distances_Å": {"Ti–Cl": 2.357}, "Hirshfeld_charge_e": -0.34, "Hirshfeld_spin": 0.04}, {"part": "Cl", "count": 1, "distances_Å": {"Ti–Cl": 2.35}, "Hirshfeld_charge_e": -0.39, "Hirshfeld_spin": 0.04}, {"part": "dmae", "count": 1, "distances_Å": {"Ti–O": 1.87, "Ti–N": 2.385}, "Hirshfeld_charge_e": -0.24, "Hirshfeld_spin": 0.02}], "angles_degrees": {"Cl–Ti–Cl": [97, 101, 111], "Cl–Ti–N": [84, 88, 170], "Cl–Ti–O": [98, 108, 135], "N–Ti–O": [75]}, "zero_point_energy_eV": 4.081, "atoms_Å": "Ti 0.000 0.000 0.000; Cl -1.605 -1.240 -1.201; Cl 1.100 -1.704 1.186; Cl 1.828 0.592 -1.375; O -0.864 0.799 1.453; C -1.858 1.769 1.366; C -2.225 1.998 -0.102; N -0.994 1.971 -0.903; C -0.132 3.115 -0.595; C -1.288 1.935 -2.336; H -2.766 1.455 1.918; H -1.517 2.716 1.836; H -2.778 2.952 -0.244; H -2.853 1.168 -0.454; H 0.760 3.071 -1.232; H -0.667 4.072 -0.766; H 0.200 3.070 0.451; H -1.798 2.864 -2.662; H -0.344 1.821 -2.887; H -1.921 1.065 -2.552"}}], "notes_on_the_results": {"doubts": ["ωB97M-V lies 0.32 eV outside the other functionals' range for the anion's vertical detachment energy (and over 0.3 eV for 1 threshold), so the main value is unsure. In smaller compounds of transition metals where it did so, CCSD(T) usually lay towards the others."]}, "run_times": ["ωB97X-D3(BJ) relaxations of a neutral species, with its vibrations, and its single points in four functionals and with spin–orbit coupling, and its ions at that structure, its Hartree–Fock orbitals and its dipole in small fields, in PySCF (20 atoms): 1,592 s on 16 vCPUs (AMD EPYC).", "search over the ions' shapes, conformers and spins, with the learned potential OrbMol-v2, 4 runs (4 to 20 atoms): 21 to 144 s each on 4 vCPUs (AMD EPYC).", "ωB97X-D3(BJ) relaxations of a cation, with its vibrations, and its single points in four functionals and with spin–orbit coupling, in PySCF (20 atoms): 3,072 s on 16 vCPUs (AMD EPYC).", "ωB97X-D3(BJ) relaxations of an anion, with its vibrations, and its single points in four functionals and with spin–orbit coupling, in PySCF (20 atoms): 2,019 s on 16 vCPUs (AMD EPYC).", "search over shapes, conformers and spins, with the learned potential OrbMol-v2 (19 atoms): 36 s on 4 vCPUs (AMD EPYC).", "ωB97X-D3(BJ) relaxations of a neutral species, with its vibrations, and its single points in four functionals and with spin–orbit coupling, and its ions at that structure, its Hartree–Fock orbitals and its dipole in small fields, in PySCF, 2 runs (16 to 19 atoms): 694 to 3,831 s each on 8 vCPUs (AMD EPYC).", "ωB97X-D3(BJ) relaxations of a cation, with its vibrations, and its single points in four functionals and with spin–orbit coupling, in PySCF, 2 runs (16 to 19 atoms): 469 to 1,485 s each on 8 vCPUs (AMD EPYC, Intel Xeon).", "ωB97X-D3(BJ) relaxations of an anion, with its vibrations, and its single points in four functionals and with spin–orbit coupling, in PySCF, 2 runs (16 to 19 atoms): 386 to 4,183 s each on 8 vCPUs (AMD EPYC).", "ωB97X-D3(BJ) relaxations of a neutral species, with its vibrations, and its single points in four functionals and with spin–orbit coupling, and its ions at that structure, its Hartree–Fock orbitals and its dipole in small fields, in PySCF, 2 runs (1 to 4 atoms): 20 to 705 s each on 4 vCPUs (AMD EPYC).", "ωB97X-D3(BJ) relaxations of a cation, with its vibrations, and its single points in four functionals and with spin–orbit coupling, in PySCF, 2 runs (1 to 4 atoms): 14 to 594 s each on 4 vCPUs (AMD EPYC).", "ωB97X-D3(BJ) relaxations of an anion, with its vibrations, and its single points in four functionals and with spin–orbit coupling, in PySCF, 2 runs (1 to 4 atoms): 13 to 838 s each on 4 vCPUs (AMD EPYC).", "ωB97X-D3(BJ) relaxations of a cation, with a single point in ωB97M-V, in PySCF (16 atoms): 28 s on 4 vCPUs (AMD EPYC)."]}